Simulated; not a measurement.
{"formula": "Cs3Sn4Cl12", "space_group": "Im-3m", "property": "electric field gradients and quadrupole couplings", "method": {"name": "r²SCAN+rVV10", "program": "dft", "known_error": "In our tests on 74 crystals, 83 quadrupole couplings of various elements lay typically 10% from the measured ones, and within 25% four times in five, though small ones can be far off."}, "notes": ["The gradients are for atoms at rest. Vzz is the tensor's principal value of largest size. A coupling is the size of eQVzz/h, for the isotope's tabulated quadrupole moment Q (Stone, IAEA, INDC(NDS)-0833, 2021).", "Spin–orbit coupling is left out, which can move the gradients at and beside Sn. In our tests it moved some heavy elements' by next to nothing, and Bi's in Bi₂Se₃ by over half."], "caution": "Some of these results are doubtful; see the notes after them.", "values": {"sites": {"Cs": {"Vzz_1e21_V_per_m2": 0.86, "asymmetry": 0.0, "isotope": "133Cs", "quadrupole_coupling_size_MHz": 0.072, "highest_NQR_line_MHz": 0.015}, "Sn": {"Vzz_1e21_V_per_m2": 1.65, "asymmetry": 0.0}, "Cl": {"Vzz_1e21_V_per_m2": 13.9, "asymmetry": 0.09, "Vzz_axis": "along ⟨100⟩ (towards a neighbouring Sn)", "isotope": "35Cl", "quadrupole_coupling_size_MHz": 27.4, "highest_NQR_line_MHz": 13.7}}}, "structure": {"cell": {"a": 10.848}, "sites": [["Cs", "6b", 0, 0.5, 0.5], ["Sn", "8c", 0.25, 0.25, 0.25], ["Cl", "24h", 0, 0.2558, 0.2558]], "relaxed_in": "r²SCAN+rVV10", "starting_structure": "a calculated one from the Alexandria database"}, "ground_state": {"method": "r²SCAN+rVV10", "program": "dft", "energy_above_hull_meV_per_atom": 62, "magnetic_order": "none"}, "notes_on_the_results": {"notes": ["Among the atoms of Cl, Vzz lies along 3 different directions.", "By Löwdin's projections, Cl's p orbital along the axis of Vzz holds 1.63 electrons, and the two across it 1.90 each on average. These counts move charge from anions to cations, so they compare only between sites with like neighbours, and to about 0.03 electron. In our tests such counts followed large changes of a gradient, but not always those of about 10%.", "At Cs and Sn, a coarser mesh of k-points may change the gradient by up to a quarter, or by 0.04 × 10²¹ V/m² where it is small.", "The remaining notes are on the crystal's structure and ground state.", "In our runs, under 1% of the halogen-rich crystals that began from a measured structure were metals without moments. So the real crystal may distort, split its valences or take moments, and have a gap, though HSE06 seldom opened one in such a metal's own structure."]}, "run_times": {"this_property": ["r²SCAN+rVV10 single point with electric field gradients, 2 runs (19 atoms): 15 s (7×7×7 k-mesh) and 17 s (6×6×6 k-mesh) on 16 vCPUs (Intel Xeon).", "r²SCAN+rVV10 single point (19 atoms, 6×6×6 k-mesh): 18 s on 16 vCPUs (Intel Xeon).", "Together these used 13 vCPU-minutes."]}}